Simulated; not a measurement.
{"film": "amorphous In–Ga–Zn oxide (In:Ga:Zn = 1:3:6)", "defect": "one added H", "method": "Plane-wave PAW DFT in VASP 6.6.1, with the potentials In_d, Ga_d_GW, Zn, O and H, at 450 eV, in a periodic amorphous cell of about 72 metal atoms, made self-consistent at the one k-point (¼, ¼, ¼). Each run begins with a rough one in PBEsol, which in a charged cell gives a BRMIX warning, as it starts from neutral atoms. Every run is a single point at a structure that r²SCAN relaxed in our DFT code, in a cell that a learned potential had quenched. A defect's structure is a minimum from a search about one site. It needn't be the lowest there, nor its charge the stable one. The cell has one defect for about 100 O, and a uniform background cancels any charge. Its O are matched to the perfect film's by the least movement, which also names any vacant site, and a distance from the defect is from the nearest of that site and its H. r²SCAN and LAK are meta-GGAs, and HSE06 is a screened hybrid. A quadrupole coupling, as NMR sees it, is C_Q = eQV_zz/h, where V_zz is the largest principal value in size of the electric field gradient at the nucleus, with the atoms at rest and no spin. η is that tensor's asymmetry, from 0 to 1, and near 1 the sign of C_Q means little. Q is 2.85783 for ²H, −25.58 for ¹⁷O, 772 for ¹¹⁵In, 107 for ⁷¹Ga and 122 for ⁶⁷Zn, in mb (Pyykkö, Mol. Phys. 116, 1328, 2018), the last good to 8%. The cores are frozen, so their polarisation is left out. The atoms described are any H, any hydroxyl's O, the nearest metal to any H on metal and, where electrons are trapped, the nearby metal or pair of metals whose spheres gain most s electrons in r²SCAN. Beside an H, those must also match the metals that hold the electrons in our DFT code. If that leaves no O or no metal, the most changed one is added, which is that within 4 Å whose 1s level the defect moves most, up or down. In, Ga and Zn count as bonded to O within 2.65, 2.35 and 2.5 Å, and to H within 2.45, 2.2 and 2.25, and H to O within 1.3.", "film's_making": "The film is modelled by 8 cubic, periodic and stoichiometric cells of 154 atoms, with no surface and no hydrogen of their own. A learned potential cooled each from a melt, at 10 K/ps from 1,900 to 700 K, at no pressure. r²SCAN relaxed the cells to zero pressure, though a cube keeps a shear stress of about 1 GPa, and aged them: it put a vacancy (neutral, and +2) or a proton at each O, or a hydride beside each metal atom, relaxed, undid that and relaxed again, and kept any form that was over 0.04 eV lower with no O–O or metal–metal bond. A wider search can still find lower ones. A sputtered or ALD film isn't made so, and its structure may differ.", "known_errors": "Against PySCF's r²SCAN with all electrons in 11 small molecules, the gradients at In, Ga and Zn were on average 10 to 12% too small with the usual potentials, and 2 to 4% with semicore ones, which free the next s and p shells. With either they were about 4% too small at O, and 3% too large at H. In four cells of amorphous InGaZnO₄, semicore potentials raised In's by 10%, Ga's by 9% and Zn's by 4%. No value here is corrected for that. In five defects' cells with the usual potentials, a cutoff of 600 eV or four k-points moved an element's in r²SCAN by under 1% on average. No larger cell was tried, and no second code has repeated a film.", "lab_check": "Against seven measured couplings of Zn, Ga and O in crystalline oxides and hydroxides, r²SCAN's median miss was 20%, which misses our bar of 15%, LAK's 20% and HSE06's 18%. r²SCAN's were 20 to 26% too small at three Ga, 43% at the one Zn, and up to 17% too large at three O. With semicore potentials, which we tried afterwards, its median miss was 18%. We found none at In or H, or in a film.", "series": "Quadrupole couplings: added H atoms in amorphous In–Ga–Zn oxide (In:Ga:Zn = 1:3:6)", "cell": {"name": "cell 4, site 70", "atoms_with_no_defect": "In7 Ga21 Zn42 O84", "side_Å": 12.47, "film's_density_g/cm³": 5.44}, "charge": "−1", "hydrogen_is": "a hydroxyl", "atoms_within_4_Å_of_the_defect_or_described_below,_by_their_numbers_in_this_cell,_xyz_in_Å": "H 154: 0.00 0.00 0.00; O 149: -0.72 0.37 0.55; O 70: 1.49 -0.49 -0.81; Zn 51: -1.62 -1.08 1.47; Zn 61: 1.46 1.22 -1.68; Zn 31: -0.30 2.08 1.46; Ga 22: 2.21 -0.99 0.83; O 142: 0.88 -1.92 1.63; Zn 68: 0.99 -1.96 -1.99; O 79: -0.27 -3.06 -1.03; O 109: 3.03 0.45 1.72; O 85: 0.43 2.79 -2.10; Zn 39: -3.16 1.52 0.40; O 84: -3.44 -0.40 0.97; O 146: -0.77 3.55 0.24; O 101: 1.55 2.85 1.76; Zn 30: -0.01 -3.58 0.93; Zn 66: -2.05 -2.47 -1.88; O 88: 2.81 2.37 -0.70; O 118: -2.90 1.99 -1.47; Zn 64: 1.10 3.66 -0.40; O 72: -0.63 1.83 3.34; O 119: -1.81 -3.06 1.71; In 1: -2.85 2.33 2.85", "about_this_form": ["Its H is bonded as at charge +1, and metals nearby trap the two further electrons. Except in Ga-rich films with no In, such forms nearly always lie over their site's form at +1 in HSE06, even with the Fermi level at the conduction edge.", "The film doesn't go back once this defect is undone, so its changes include a lasting rearrangement."], "nuclei": [{"nucleus": "²H of atom 154", "is": "a hydroxyl's H", "neighbours_(and_how_many_O_each_metal_has)": "nearest O at 0.980 and 1.76 Å; its O has Zn at 1.93 Å (4 O), Zn at 1.98 Å (4 O)", "C_Q_MHz": {"r²SCAN": 0.242, "LAK": 0.241, "HSE06": 0.243}, "η": {"r²SCAN": 0.06, "LAK": 0.07, "HSE06": 0.06}}, {"nucleus": "¹⁷O of atom 149", "is": "a hydroxyl's O", "neighbours_(and_how_many_O_each_metal_has)": "Zn at 1.93 Å (4 O), Zn at 1.98 Å (4 O); H at 0.980 Å", "from_the_defect_Å": 0.98, "in_the_perfect_film": "Ga at 1.90 Å (4 O), Zn at 1.99 Å (4 O), Zn at 2.02 Å (4 O), Zn at 2.10 Å (5 O)", "moved_from_there_Å": 0.66, "in_the_perfect_film_in_r²SCAN": {"C_Q_MHz": 3.01, "η": 0.7}, "C_Q_MHz": {"r²SCAN": 5.91, "LAK": 5.76, "HSE06": 6.06}, "η": {"r²SCAN": 0.71, "LAK": 0.81, "HSE06": 0.73}}, {"nucleus": "¹¹⁵In of atom 1", "is": "a metal with a share of the trapped electrons", "neighbours": "O at 2.09, 2.13, 2.31 and 2.32 Å; nearest metal Zn at 2.60 Å", "from_the_defect_Å": 4.65, "in_the_perfect_film": "O at 2.11, 2.12, 2.16, 2.21, 2.22 and 2.36 Å; nearest metal Zn at 2.97 Å", "moved_from_there_Å": 0.12, "s_electrons_gained_in_r²SCAN": 0.2, "in_the_perfect_film_in_r²SCAN": {"C_Q_MHz": 164, "η": 0.43}, "C_Q_MHz": {"r²SCAN": -394, "LAK": -409, "HSE06": -419}, "η": {"r²SCAN": 0.04, "LAK": 0.04, "HSE06": 0.04}}, {"nucleus": "⁶⁷Zn of atom 39", "is": "a metal with a share of the trapped electrons", "neighbours": "O at 1.95, 2.02 and 2.27 Å; nearest metal In at 2.60 Å", "from_the_defect_Å": 3.53, "in_the_perfect_film": "O at 1.93, 2.02, 2.03 and 2.22 Å; nearest metal Zn at 2.77 Å", "moved_from_there_Å": 1.57, "s_electrons_gained_in_r²SCAN": 0.07, "in_the_perfect_film_in_r²SCAN": {"C_Q_MHz": 36.7, "η": 0.52}, "C_Q_MHz": {"r²SCAN": -24.4, "LAK": -25.0, "HSE06": -25.5}, "η": {"r²SCAN": 0.93, "LAK": 0.95, "HSE06": 0.92}}], "other_atoms_within_4_Å": {"columns": "the atom (and its neighbours), its distance from the defect in Å, C_Q in MHz in the perfect film in r²SCAN, the same here in r²SCAN, LAK and HSE06, and η here in r²SCAN", "rows": ["O 70 (GaZn2) 1.76 4.67 4.77 4.57 4.86 0.75", "Zn 51 (4 O, was 5 O) 2.43 16.7 -22.3 -22.5 -23.2 0.86", "Zn 61 (4 O) 2.54 -29.8 -22.3 -22.5 -23.7 0.41", "Zn 31 (4 O) 2.56 -13.7 22.6 22.8 22.8 0.74", "Ga 22 (4 O) 2.56 -18.1 15.8 15.9 16.7 0.73", "O 142 (GaZn2) 2.67 -4.59 -4.08 -3.90 -4.24 0.83", "Zn 68 (4 O) 2.97 19.9 21.9 22.3 22.5 0.25", "O 79 (GaZn3) 3.24 -2.79 2.11 2.07 -2.13 0.95", "O 109 (Ga3) 3.51 5.76 5.97 5.57 6.18 0.38", "O 85 (Zn4) 3.52 -2.21 -2.20 -2.17 -2.20 0.52", "O 84 (GaZn3, was InGaZn2) 3.60 -2.26 1.34 1.27 1.46 0.37", "O 146 (InZn3, was In2Zn2) 3.64 1.99 2.51 2.40 2.57 0.64", "O 101 (Ga2Zn2, was Ga2Zn) 3.69 4.65 5.11 4.87 5.23 0.47", "Zn 30 (4 O) 3.70 12.7 -13.9 -14.2 -14.5 0.55", "Zn 66 (4 O) 3.72 35.9 23.0 23.6 23.3 0.19", "O 88 (GaZn3) 3.74 -3.45 3.77 3.60 3.88 0.71", "O 118 (Zn4) 3.81 2.04 2.42 2.26 2.52 0.22", "Zn 64 (5 O, was 4 O) 3.84 -27.6 31.4 31.9 31.7 0.72", "O 72 (InGaZn, was InGaZn2) 3.86 1.79 -3.73 -3.54 -3.88 0.28", "O 119 (GaZn3) 3.94 0.78 1.59 1.44 1.71 0.35"]}, "run_times": ["r²SCAN ground state, with core levels and field gradients, in VASP, 2 runs (154 to 155 atoms): 467 to 477 s each on 16 vCPUs (Intel Xeon).", "LAK ground state, with core levels and field gradients, in VASP (155 atoms): 664 s on 16 vCPUs (AMD EPYC).", "HSE06 ground state, with core levels and field gradients, in VASP (155 atoms): 3,218 s on 16 vCPUs (AMD EPYC)."]}